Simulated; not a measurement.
{"formula": "MgHg4S5", "space_group": "I-4m2", "property": "surface energy and band edges", "of": {"face": "(0 0 1)", "terminations": ["half a plane of Hg, with S at 1.49 Å, Hg at 2.97 Å, S at 4.46 Å, Hg at 5.95 Å, S at 7.45 Å and Mg at 8.75 Å beneath it as cut", "half a plane of Hg, with S at 1.49 Å, Hg at 2.98 Å, S at 4.47 Å and Mg at 5.77 Å beneath it as cut"]}, "method": {"name": "r²SCAN+rVV10 on a slab, with HSE06 for the band edges that are marked so", "program": "dft", "known_error": "In our tests on ten faces, ionisation energies were on average 0.4 eV off in HSE06 and 0.8 in r²SCAN, and up to 1.1 and 1.7 too low (MgO), and seven faces' affinities 0.3 and 0.4 eV off on average, and up to 0.9 and 1.2; the surface energy is untested."}, "notes": ["The cut leaves half of one plane on each side, and a face that ends in a whole plane can have very different values.", "The cut breaks 11.6 Hg–S (2.55 Å) bonds per nm², for the two new faces together.", "The slab's two sides differ, so its energy and stress are their means, and any pair of numbers is in the order of the terminations.", "The slab is bare and stoichiometric. A learned potential (PET-OMat) chose its cut and starting positions, from which r²SCAN+rVV10 relaxed it, with its middle held. A reconstruction may have been missed.", "The values leave out spin–orbit coupling."], "caution": "Some of these results are doubtful; see the notes after them.", "structure": {"cell": {"a": 4.144, "c": 29.047}, "sites": [["Mg", "2a", 0, 0, 0], ["Hg", "4e", 0, 0, 0.1988], ["Hg", "4e", 0, 0, 0.4037], ["S", "2c", 0, 0.5, 0.25], ["S", "4f", 0, 0.5, 0.0448], ["S", "4f", 0, 0.5, 0.6476]], "relaxed_in": "r²SCAN+rVV10", "starting_structure": "a calculated one, made by putting other elements into a structure from the Materials Project or the Crystallography Open Database and relaxing it with the learned potential PET-OMat", "slab": {"atoms": 40, "thickness_A": 29.0, "surface_cell": {"a": 5.86, "b": 5.86, "gamma": 90.0}}}, "values": {"mean_surface_energy_J_per_m2": 0.31, "ionisation_energy_eV": [5.66, 5.65], "electron_affinity_eV": [5.29, 5.28], "ionisation_energy_hse06_eV": [5.96, 5.95], "electron_affinity_hse06_eV": [5.01, 4.99], "mean_tensile_surface_stress_averaged_over_directions_N_per_m": 0.2, "outer_atoms_move_out_from_slab_middle_A": [{"Hg": -1.21}, {"Hg": -1.2}]}, "ground_state": {"method": "r²SCAN+rVV10", "program": "dft", "energy_above_hull_meV_per_atom": 50, "magnetic_order": "none"}, "notes_on_the_results": {"notes": ["Relaxing moves Hg atoms by up to 1.2 Å, so the values are of a face that has rearranged, and may no longer end as it was cut.", "Another cut of this face gives 0.34 J/m², as the mean of its two sides.", "The remaining notes are on the crystal's structure and ground state.", "In r²SCAN+rVV10, a gap as narrow as this crystal's is often half the real one, or less."]}, "run_times": {"this_property": ["The learned potential PET-OMat, first guess at the structure, which DFT may not use (10 atoms): 11 s on 4 vCPUs (Intel Xeon).", "The learned potential PET-OMat, screening and relaxations of candidate slabs, 3 runs (at most 128 atoms): from 35 s (1 face) to 3.6 min (14 faces) on 16 vCPUs (Intel Xeon), summing to 4.8 min.", "r²SCAN+rVV10 single point, 13 runs: from 11 s (20 atoms, 9 k-points, cell with vacuum) to 14 min (20 atoms, 500 k-points) on 4 vCPUs, summing to 28 min.", "r²SCAN+rVV10 single point, 6 runs (cell with vacuum): from 27 s (50 atoms, 4 k-points) to 1.9 min (80 atoms, 10 k-points) on 16 vCPUs (AMD EPYC), summing to 5.4 min.", "r²SCAN+rVV10 relaxation in a fixed cell, 2 runs (cell with vacuum): 38 s (20 atoms, 16 k-points, 6 steps) and 3.0 min (50 atoms, 6 k-points, 5 steps) on 4 vCPUs.", "r²SCAN+rVV10 relaxation in a fixed cell, 5 runs (cell with vacuum): from 27 s (40 atoms, 16 k-points, 4 steps) to 3.6 min (80 atoms, 8 k-points, 8 steps) on 16 vCPUs, summing to 9.1 min.", "r²SCAN+rVV10 relaxation in a fixed cell (20 atoms, 16 k-points, cell with vacuum, 4 steps): 5 s on one H100 GPU.", "r²SCAN+rVV10 single point with band energies, 4 runs (cell with vacuum): from 53 s (40 atoms, 25 k-points, bands at 24 k-points) to 4.7 min (80 atoms, 10 k-points, bands at 13 k-points) on 16 vCPUs (AMD EPYC), summing to 10 min.", "r²SCAN+rVV10 single point with band energies (10 atoms, 81 k-points, bands at 1 k-point): 23 s on 4 vCPUs (AMD EPYC 7R43).", "HSE06 single point (10 atoms, 81 k-points): 17 s on 16 vCPUs (AMD EPYC).", "HSE06 single point, 3 runs (cell with vacuum): from 3.7 min (20 atoms, 9 k-points) to 58 min (50 atoms, 4 k-points) on 16 vCPUs (AMD EPYC), summing to 68 min.", "HSE06 single point (50 atoms, 3 k-points, cell with vacuum): 16 min on 32 vCPUs (AMD EPYC).", "Together these used 37 vCPU-hours and 5 s of an H100.", "These runs were for 4 cuts of its faces together."]}}